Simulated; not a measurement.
{"formula": "GaGeO3", "space_group": "P-31m", "property": "band gap", "method": {"name": "HSE06, without phonons or spin–orbit coupling, but for the values that name the coupling", "program": "dft", "known_error": "In our tests on 31 oxides and halides of Zn, Cd, Ga, In, Ge, Sn or Sb, HSE06's gap was nearly always narrower than the measured one, by 0.55 eV on average."}, "notes": ["HSE06's band edges were sought on its k-mesh, at points where the ground state's bands lie at or near their edges, and where its own levels pointed to a narrower gap. So a place that symmetry doesn't fix is usually taken from those bands, and is only rough.", "Coordinates of k are in the reciprocal axes of the conventional cell."], "values": {"band_gap_eV": 3.93, "gap_type": "indirect", "valence_top_at": "near k = (0.67, −0.33, 0.29)", "conduction_bottom_at": "A", "least_direct_gap_eV": 4.03, "least_direct_gap_at": "A", "band_gap_with_spin_orbit_eV": 3.93}, "structure": {"cell": {"a": 4.956, "c": 5.845}, "sites": [["Ga", "2c", "1/3", "2/3", 0], ["Ge", "2e", 0, 0, 0.2933], ["O", "6k", 0.3378, 0, 0.1868]], "relaxed_in": "r²SCAN", "starting_structure": "a calculated one from the Alexandria database"}, "ground_state": {"method": "r²SCAN", "program": "dft", "energy_above_hull_meV_per_atom": 44, "band_gap_eV": 3.0, "magnetic_order": "none"}, "notes_on_the_results": {"notes": ["Spin–orbit coupling doesn't change the gap in r²SCAN on this structure, and so is taken not to change HSE06's."]}, "run_times": {"this_property": ["HSE06 single point with band energies (10 atoms, 81 k-points, bands at 2 k-points): 23 s on 16 vCPUs (AMD EPYC).", "r²SCAN+SOC single point with band energies (10 atoms, 81 k-points, with a search for the band edges): 35 s on 16 vCPUs (AMD EPYC).", "Together these used 15 vCPU-minutes.", "Of these, the runs added for a study of the band edges with spin–orbit coupling used 9.3 vCPU-minutes."]}}